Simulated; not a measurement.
{"material": "La(001) on Ti-ended TiB₂(0001) (aluminium diboride structure)", "family": "metal films on borides", "design": {"metal": "La(001)", "substrate": "TiB2(0001):Ti"}, "interface": "La(001) on Ti-ended TiB₂(0001) (aluminium diboride structure)", "metal_structure": "fcc", "model": "A clean film on a clean face, at 0 K. It is strained to a common cell with at least six of its atoms to a layer, and never to a smaller one or a multiple of that, even where the two lattices match, so it usually meets the face at many different sites. The work of adhesion is the work to part them, or twice the metal's surface energy if that is less. The contact angle follows from it by the Young–Dupré equation.", "method": "r²SCAN+rVV10 with PAW at 450 eV, in the DFT code. The learned potential PET-MAD searched for the face's reconstruction and the film's placing, and DFT relaxed the lowest that it found, with the ceramic's lower half held and the film's outer layers rigid. There is no dipole correction. Each material's crystal and surface energy, and an insulator's band edges, were calculated once beforehand, and aren't among this design's timed runs.", "check_against_measurements": {"summary": "The work of adhesion was compared with published wetting, mostly read at second hand (Samsonov 1973, Passerone 2006 and 2007, and others). Nearly all is of liquid drops, whose works were divided by 0.78, the median ratio of the liquids' measured tensions to the calculated surface energies. On 18 pairs, changes were 1.21 J/m² off, against 1.36 for predicting none. All 18 were calculated to wet fully, though 13 were measured at over 90°, perhaps on oxidised faces. Each value is then twice the metal's surface energy, whatever the substrate. With one disputed pair, Cu on TiB₂, the method is no better than predicting no change. The height is unchecked. Those pairs are all on TiB₂, ZrB₂ and HfB₂, so the other borides are unchecked, as are films of Sb, Bi and compounds.", "properties": {"work of adhesion": {"bar": "missed, with an error in a change of 1.21 J/m² where at most 0.45 was allowed, and 55% of signs right where 80% were needed", "least_change_taken_as_resolved": "1.3 J/m²"}}}, "work_of_adhesion_J_per_m2": 1.68, "work_to_part_J_per_m2": 2.74, "work_to_part_before_sides_relax_J_per_m2": 2.85, "work_to_part_by_PET_MAD_J_per_m2": 2.42, "given_back_as_sides_relax_J_per_m2": {"film": 0.09, "ceramic": 0.02}, "contact_angle_degrees": 0, "metal_surface_energy_J_per_m2": 0.84, "ceramic_surface_energy_mean_of_both_faces_J_per_m2": 4.68, "first_layer_above_highest_ceramic_atom_angstrom": 2.67, "first_layer_to_nearest_ceramic_atom": {"La–Ti": {"least_angstrom": 2.7, "mean_angstrom": 2.96, "film_atoms": 7, "film_atoms_near_the_least": 5, "near_means_within_angstrom": 0.35}, "La–B": {"least_angstrom": 4.26, "mean_angstrom": 4.34, "film_atoms": 7, "film_atoms_near_the_least": 7, "near_means_within_angstrom": 0.35}}, "in_the_top_angstrom_of_a_cell_of_the_bare_face": "1 Ti", "area_angstrom2": 94.9, "film_principal_strains": [0.0382, -0.045], "angle_as_laid_between_film_shortest_in_plane_bond_and_face_shortest_repeat_degrees": 12.2, "k_mesh": [3, 2, 1], "structure_relaxed_by_PET_MAD": {"cell_angstrom": [[6.045, 5.235, 0.0], [-6.045, 10.47, 0.0], [0.0, 0.0, 29.938]], "elements": ["Ti", "Ti", "Ti", "Ti", "Ti", "Ti", "Ti", "Ti", "Ti", "Ti", "Ti", "Ti", "B", "B", "B", "B", "B", "B", "B", "B", "B", "B", "B", "B", "B", "B", "B", "B", "B", "B", "B", "B", "B", "B", "B", "B", "Ti", "Ti", "Ti", "Ti", "Ti", "Ti", "Ti", "Ti", "Ti", "Ti", "Ti", "Ti", "B", "B", "B", "B", "B", "B", "B", "B", "B", "B", "B", "B", "B", "B", "B", "B", "B", "B", "B", "B", "B", "B", "B", "B", "Ti", "Ti", "Ti", "Ti", "Ti", "Ti", "Ti", "Ti", "Ti", "Ti", "Ti", "Ti", "B", "B", "B", "B", "B", "B", "B", "B", "B", "B", "B", "B", "B", "B", "B", "B", "B", "B", "B", "B", "B", "B", "B", "B", "La", "La", "La", "La", "La", "La", "La", "La", "La", "La", "La", "La", "La", "La", "La", "La", "La", "La", "La", "La", "La", "La", "La", "La", "La", "La", "La", "La"], "positions_angstrom": [[-4.537, 7.859, 13.475], [-2.978, 10.488, 13.391], [-1.513, 13.093, 13.424], [-3.048, 5.205, 13.422], [-1.542, 7.867, 13.446], [0.022, 10.456, 13.418], [-1.466, 2.606, 13.448], [-0.044, 5.268, 13.459], [1.506, 7.839, 13.428], [-6.018, 10.476, 13.426], [1.535, 2.6, 13.471], [3.001, 5.251, 13.452], [1.512, 11.348, 11.868], [-3.028, 8.724, 11.867], [-1.5, 11.349, 11.856], [3.026, 8.717, 11.871], [-1.522, 6.108, 11.874], [-0.003, 8.721, 11.864], [4.537, 6.108, 11.878], [0.006, 3.493, 11.886], [1.505, 6.106, 11.876], [0.005, 13.963, 11.873], [-4.528, 11.347, 11.866], [3.021, 3.498, 11.878], [-3.03, 6.981, 11.872], [-1.508, 9.597, 11.856], [0.007, 12.22, 11.868], [-1.512, 4.359, 11.878], [-0.009, 6.979, 11.873], [1.512, 9.593, 11.861], [0.008, 1.748, 11.878], [1.506, 4.364, 11.885], [3.025, 6.978, 11.876], [-4.531, 9.598, 11.867], [-3.018, 12.224, 11.863], [4.535, 4.367, 11.875], [-4.534, 7.855, 10.264], [-3.021, 10.473, 10.264], [-1.51, 13.093, 10.264], [-3.022, 5.234, 10.268], [-1.514, 7.851, 10.264], [0.002, 10.471, 10.263], [-1.508, 2.617, 10.272], [-0.002, 5.235, 10.273], [1.511, 7.85, 10.265], [0.001, 0.003, 10.266], [1.512, 2.621, 10.27], [3.021, 5.237, 10.27], [1.511, 11.343, 8.652], [-3.022, 8.725, 8.652], [-1.511, 11.343, 8.652], [3.022, 8.725, 8.652], [-1.511, 6.108, 8.652], [-0.0, 8.725, 8.652], [4.534, 6.108, 8.652], [-0.0, 3.49, 8.652], [1.511, 6.108, 8.652], [0.0, 13.96, 8.652], [-4.534, 11.343, 8.652], [3.022, 3.49, 8.652], [-3.022, 6.98, 8.652], [-1.511, 9.598, 8.652], [0.0, 12.216, 8.652], [-1.511, 4.363, 8.652], [0.0, 6.98, 8.652], [1.511, 9.598, 8.652], [0.0, 1.745, 8.652], [1.511, 4.363, 8.652], [3.023, 6.98, 8.652], [-4.534, 9.598, 8.652], [-3.022, 12.216, 8.652], [4.534, 4.363, 8.652], [-4.534, 7.853, 6.996], [-3.022, 10.47, 6.996], [-1.511, 13.088, 6.996], [-3.022, 5.235, 6.996], [-1.511, 7.853, 6.996], [-0.0, 10.47, 6.996], [-1.511, 2.618, 6.996], [-0.0, 5.235, 6.996], [1.511, 7.853, 6.996], [0.0, 0.0, 6.996], [1.511, 2.618, 6.996], [3.022, 5.235, 6.996], [1.511, 11.343, 5.5], [-3.022, 8.725, 5.5], [-1.511, 11.343, 5.5], [3.022, 8.725, 5.5], [-1.511, 6.108, 5.5], [-0.0, 8.725, 5.5], [4.534, 6.108, 5.5], [-0.0, 3.49, 5.5], [1.511, 6.108, 5.5], [0.0, 13.96, 5.5], [-4.534, 11.343, 5.5], [3.022, 3.49, 5.5], [-3.022, 6.98, 5.5], [-1.511, 9.598, 5.5], [0.0, 12.215, 5.5], [-1.511, 4.363, 5.5], [0.0, 6.98, 5.5], [1.511, 9.598, 5.5], [0.0, 1.745, 5.5], [1.511, 4.363, 5.5], [3.023, 6.98, 5.5], [-4.534, 9.598, 5.5], [-3.022, 12.215, 5.5], [4.534, 4.363, 5.5], [3.325, 7.942, 16.312], [3.247, 11.604, 16.28], [2.187, 15.375, 16.195], [0.873, 20.027, 16.264], [6.135, 13.354, 16.357], [-0.458, 11.809, 16.265], [-1.496, 15.111, 16.293], [2.338, 5.986, 18.83], [1.392, 9.614, 18.914], [0.766, 13.359, 18.904], [-0.024, 17.245, 18.909], [4.831, 10.679, 18.953], [3.833, 14.521, 18.879], [3.207, 18.174, 18.841], [3.645, 8.306, 21.823], [2.782, 12.046, 21.823], [1.918, 15.785, 21.823], [1.054, 19.525, 21.823], [6.236, 12.794, 21.823], [-0.673, 11.298, 21.823], [-1.536, 15.038, 21.823], [2.35, 6.063, 24.438], [1.486, 9.802, 24.438], [0.623, 13.542, 24.438], [-0.241, 17.281, 24.438], [4.941, 10.55, 24.438], [4.077, 14.29, 24.438], [3.213, 18.029, 24.438]]}, "structure_relaxed_by_DFT": {"cell_angstrom": [[6.045, 5.235, 0.0], [-6.045, 10.47, 0.0], [0.0, 0.0, 29.938]], "elements": ["Ti", "Ti", "Ti", "Ti", "Ti", "Ti", "Ti", "Ti", "Ti", "Ti", "Ti", "Ti", "B", "B", "B", "B", "B", "B", "B", "B", "B", "B", "B", "B", "B", "B", "B", "B", "B", "B", "B", "B", "B", "B", "B", "B", "Ti", "Ti", "Ti", "Ti", "Ti", "Ti", "Ti", "Ti", "Ti", "Ti", "Ti", "Ti", "B", "B", "B", "B", "B", "B", "B", "B", "B", "B", "B", "B", "B", "B", "B", "B", "B", "B", "B", "B", "B", "B", "B", "B", "Ti", "Ti", "Ti", "Ti", "Ti", "Ti", "Ti", "Ti", "Ti", "Ti", "Ti", "Ti", "B", "B", "B", "B", "B", "B", "B", "B", "B", "B", "B", "B", "B", "B", "B", "B", "B", "B", "B", "B", "B", "B", "B", "B", "La", "La", "La", "La", "La", "La", "La", "La", "La", "La", "La", "La", "La", "La", "La", "La", "La", "La", "La", "La", "La", "La", "La", "La", "La", "La", "La", "La"], "positions_angstrom": [[-4.554, 7.859, 13.47], [-3.007, 10.463, 13.387], [-1.541, 13.088, 13.45], [-3.057, 5.226, 13.417], [-1.516, 7.855, 13.446], [0.01, 10.456, 13.414], [-1.498, 2.623, 13.383], [-0.043, 5.253, 13.461], [1.519, 7.841, 13.406], [-6.036, 10.476, 13.44], [1.511, 2.614, 13.45], [3.011, 5.264, 13.462], [1.504, 11.349, 11.881], [-3.031, 8.721, 11.888], [-1.514, 11.346, 11.877], [3.019, 8.728, 11.872], [-1.521, 6.11, 11.888], [-0.007, 8.722, 11.877], [4.531, 6.107, 11.886], [0.001, 3.496, 11.884], [1.502, 6.106, 11.89], [-0.008, 13.961, 11.896], [-4.538, 11.346, 11.883], [3.016, 3.497, 11.895], [-3.031, 6.983, 11.888], [-1.515, 9.594, 11.88], [-0.006, 12.218, 11.889], [-1.515, 4.367, 11.882], [-0.009, 6.98, 11.886], [1.505, 9.598, 11.876], [0.0, 1.748, 11.883], [1.505, 4.366, 11.898], [3.018, 6.98, 11.879], [-4.542, 9.597, 11.886], [-3.028, 12.221, 11.887], [4.528, 4.365, 11.895], [-4.538, 7.854, 10.27], [-3.026, 10.47, 10.268], [-1.514, 13.092, 10.272], [-3.024, 5.238, 10.268], [-1.516, 7.853, 10.269], [-0.002, 10.472, 10.268], [-1.512, 2.619, 10.268], [-0.002, 5.237, 10.27], [1.507, 7.85, 10.268], [-0.003, 0.0, 10.271], [1.511, 2.621, 10.272], [3.018, 5.236, 10.273], [1.511, 11.343, 8.652], [-3.022, 8.725, 8.652], [-1.511, 11.343, 8.652], [3.022, 8.725, 8.652], [-1.511, 6.108, 8.652], [0.0, 8.725, 8.652], [4.534, 6.108, 8.652], [0.0, 3.49, 8.652], [1.511, 6.108, 8.652], [0.0, 13.96, 8.652], [-4.534, 11.343, 8.652], [3.022, 3.49, 8.652], [-3.022, 6.98, 8.652], [-1.511, 9.598, 8.652], [0.0, 12.216, 8.652], [-1.511, 4.363, 8.652], [0.0, 6.98, 8.652], [1.511, 9.598, 8.652], [0.0, 1.745, 8.652], [1.511, 4.363, 8.652], [3.023, 6.98, 8.652], [-4.534, 9.598, 8.652], [-3.022, 12.216, 8.652], [4.534, 4.363, 8.652], [-4.534, 7.853, 6.996], [-3.022, 10.47, 6.996], [-1.511, 13.088, 6.996], [-3.022, 5.235, 6.996], [-1.511, 7.853, 6.996], [0.0, 10.47, 6.996], [-1.511, 2.618, 6.996], [0.0, 5.235, 6.996], [1.511, 7.853, 6.996], [0.0, 0.0, 6.996], [1.511, 2.618, 6.996], [3.022, 5.235, 6.996], [1.511, 11.343, 5.5], [-3.022, 8.725, 5.5], [-1.511, 11.343, 5.5], [3.022, 8.725, 5.5], [-1.511, 6.108, 5.5], [0.0, 8.725, 5.5], [4.534, 6.108, 5.5], [0.0, 3.49, 5.5], [1.511, 6.108, 5.5], [0.0, 13.96, 5.5], [-4.534, 11.343, 5.5], [3.022, 3.49, 5.5], [-3.022, 6.98, 5.5], [-1.511, 9.598, 5.5], [0.0, 12.215, 5.5], [-1.511, 4.363, 5.5], [0.0, 6.98, 5.5], [1.511, 9.598, 5.5], [0.0, 1.745, 5.5], [1.511, 4.363, 5.5], [3.023, 6.98, 5.5], [-4.534, 9.598, 5.5], [-3.022, 12.215, 5.5], [4.534, 4.363, 5.5], [4.263, 7.951, 16.189], [3.324, 11.631, 16.097], [2.395, 15.635, 16.008], [1.369, 20.059, 16.159], [6.733, 13.21, 16.2], [-0.22, 11.689, 16.114], [-1.346, 14.868, 16.216], [2.667, 6.031, 18.958], [1.744, 9.755, 18.922], [0.906, 13.585, 19.024], [0.068, 17.286, 19.011], [5.156, 10.678, 18.875], [4.286, 14.344, 18.961], [3.483, 18.0, 18.889], [3.913, 8.334, 21.516], [3.049, 12.074, 21.516], [2.186, 15.813, 21.516], [1.322, 19.553, 21.516], [6.504, 12.822, 21.516], [-0.405, 11.326, 21.516], [-1.269, 15.065, 21.516], [2.617, 6.091, 24.132], [1.754, 9.83, 24.132], [0.89, 13.57, 24.132], [0.027, 17.309, 24.132], [5.208, 10.578, 24.132], [4.345, 14.317, 24.132], [3.481, 18.057, 24.132]]}, "work_of_adhesion_is_capped": "The calculated work to part is larger than the metal's own work of cohesion, so the work of adhesion is the latter. The work to part is the interface's, and a margin of under about 0.1 J/m² doesn't settle which would break first.", "run_times": ["search of a film's placings with PET-MAD (136 atoms): 87 s on 16 vCPUs (AMD EPYC).", "r²SCAN+rVV10 relaxation of a slab, 5 runs (28 to 136 atoms): 62 to 969 s each on 16 vCPUs (AMD EPYC)."]}